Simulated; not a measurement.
{"fragment": "Al(CH3)2Cl", "formula": "AlC2H6Cl", "covered_by": "Al*, 24 in the cell, or 17.1 a nm²", "face": "Al₃Ti(110)", "about": "Part of a network of reactions for the thermal atomic layer deposition of Al3Ti on itself. The slab was cut from the crystal at rev-vdW-DF2's lattice (a = 3.833, c = 8.610 Å), and is 8.1 Å thick, with its lowest 57% of atoms held and Al outermost. In rev-vdW-DF2 it had the lowest surface energy of 23 endings of 9 low-index faces that aren't polar, each in its smallest cell, at chemical potentials midway between those of the film's equilibria with its two neighbouring solids. In rev-vdW-DF2's tests of this slab with Cl, CO and an adatom, a finer k-mesh than the energies' moved an energy of adsorption by up to 0.03 eV (1.9%), a wider cell (where the site was the same) by 0.007 eV (0.5%), and more held layers by 0.07 eV (4.5%), where the percentages are of those energies' mean size.", "method": "Plane-wave PAW DFT in our DFT code. rev-vdW-DF2 made the structures and vibrations, from starts that learned potentials proposed, and r²SCAN+rVV10, optB88-vdW and RPBE are single points on those structures. optB88-vdW is close kin to rev-vdW-DF2, so their agreement shows little. RPBE has no dispersion, so it binds large fragments too weakly, to the slab and to each other. A star marks what is adsorbed. Energies are electronic, with no zero-point energy unless they say so. PET-MAD ran with D3 dispersion. The slab is Al66Ti18, with its lowest 48 atoms held, in a cell of 1.40 nm² by 27.5 Å, with a dipole correction. Its k-mesh is 2×2 shifted for structures and 3×3 shifted for energies, which are extrapolated from a Gaussian smearing of 0.2 eV. Each energy had a search for lower electronic states. rev-vdW-DF2's also tested for a magnet, and the other methods have spin only where it found one. In a bond or a structure the slab's atoms are marked (s) and the layer's (l), and z is from the slab's highest atom under the layer alone. Atoms count as bonded within 1.22 times the sum of their covalent radii plus 0.1 Å, and hollows of different stacking aren't told apart. Wavenumbers are with the slab held still, so by the reduced mass the stretch of a bond to one of its atoms is too low, by up to about half where that atom is much the lighter. The layer is held still too, so the stretch of a heavy atom's bond to one of its light atoms can be several times too low. The layer serves as the surface. Its atoms stay near their places in the lowest arrangement found in which all touch the slab, and none of the slab's moves by over about 1.8 Å. Each energy is taken against that layer alone. Whatever the equation names is added to the whole layer. Whether such a layer would form, or last at a process's temperature, isn't tested here.", "the_layer_alone_in_rev-vdW-DF2": {"copies_by_their_bonds": {"Al to 1 Al": 12, "Al to 5 Al": 6, "Al to 4 Al and 1 Ti": 6}, "contacts_of_bonding_length_between_copies": {"Al–Al": 72}}, "known_errors": ["Against 9 binding energies of H, O and small molecules on Ru, Rh and Ir, derived from measurements, the mean absolute error was 0.33 eV (29% of the mean size) in rev-vdW-DF2, 0.49 (43%) in r²SCAN+rVV10, 0.33 (29%) in optB88-vdW and 0.29 (25%) in RPBE. In rev-vdW-DF2, all of them were too strong. RPBE's error is mostly that of NH₃ and two alkanes, which it binds too weakly or not at all. In rev-vdW-DF2, 7 differences between them of over 0.2 eV (0.61 on average) were 25% off, and 100% had the right sign. So rev-vdW-DF2 missed our pass mark (0.2 eV and 25%, with differences under 50% off and 85% right in sign). Trends between faces are barely tested. No measured case had a halogen, a precursor or a large ligand, or was on Mo or a compound.", "In all 26 whole reactions that were checked against tabulated enthalpies (of metal halides, carbonyls and RuO₄), all four methods put the way from the gaseous precursor to the film too far uphill, by a mean 1.6 to 1.9 eV a molecule (47% to 57% of the mean size). Their spread doesn't show this error, and how it's shared among the steps is unknown.", "That check is of clean faces. Among spectators only two values were checked, water's binding among O on Ru and CO's barrier to burning among O on Rh (with 0.44 of a layer, against the measured 0.5), and the mean absolute error was 0.18 eV (20% of the mean size) in rev-vdW-DF2, 0.33 (37%) in r²SCAN+rVV10, 0.18 (21%) in optB88-vdW and 0.27 (30%) in RPBE. These are too few for a pass.", "A lower arrangement may exist. A fragment that is no step's reactant has seldom had such a start.", "Of 161 random states and tops on covered faces, a search twice as long from another seed found one lower by over 0.1 eV for 29 (18%), by 1.12 eV at most, and only a higher one for 25. It found one for 1 of the 2 that had none.", "In 14 random cases with no spin in the narrower cells, VASP's r²SCAN+rVV10 gave the saddles' heights over their two ends within 0.008 eV of this program's on average (1.0% of their mean size), and 0.04 eV at worst."], "search": "The learned potential PET-MAD relaxed 112 starts, and then 64 changes to the lowest. The starts brought the free molecule down onto the layer, and as that could bond its centre to the surface, 48 more were docked. Another learned potential relaxed the lowest again, with more starts. DFT relaxed 5 of the proposed structures.", "reaction": "Al(CH3)2Cl(g) → Al(CH3)2Cl*", "its_energy_eV": {"covered": {"rev-vdW-DF2": -0.93, "r²SCAN+rVV10": -0.9, "optB88-vdW": -1.04, "RPBE": -0.2, "range": "0.84 eV, 109% of their mean size (0.14 eV without RPBE)", "signs": "agree"}, "clean": {"rev-vdW-DF2": -1.05, "r²SCAN+rVV10": -1.09, "optB88-vdW": -1.03, "RPBE": -0.18}}, "rise_from_the_clean_face_eV": {"rev-vdW-DF2": 0.12, "r²SCAN+rVV10": 0.2, "optB88-vdW": -0.01, "RPBE": -0.02, "range": "0.22 eV, of values near zero (0.21 eV without RPBE)", "signs": "too near zero to tell"}, "in_rev-vdW-DF2": {"bonded": "Al to 2 Al; Cl to 1 Al", "bonded_on_the_clean_face": "Al to 4 Al and 1 Ti; Cl to 2 Al", "bonds_to_the_slab_Å": {"Al1–Al(l)": [2.71, 3.17], "Cl10–Al(l)": [2.37]}, "own_bonds_Å": {"Al1–C2": 1.97, "Al1–C6": 1.97, "Al1–Cl10": 2.35}, "bader_charge_e": -0.27, "bader_charges_e": {"Al1": 2.08, "C2": -0.71, "C6": -0.71, "Cl10": -0.89}, "work_function_eV": {"the_layer_alone": 4.32, "with_it": 4.42}, "structure_Å": "Al1 0.00 0.00 5.36; C2 0.05 -1.83 6.08; H3 0.36 -1.82 7.14; H4 -0.94 -2.31 6.02; H5 0.77 -2.47 5.53; C6 -1.03 1.51 6.09; H7 -0.73 1.71 7.13; H8 -2.11 1.29 6.10; H9 -0.88 2.43 5.52; Cl10 2.23 0.75 5.32; Al(l) -0.59 -0.16 2.73; Al(l) 2.16 0.14 3.04"}, "doubts": ["Some of these results are doubtful; see the notes after them."], "notes_on_the_results": {"doubts": ["In rev-vdW-DF2 3 of 4 starts of Al(CH3)2Cl* on the clean face didn't stay as they were. The lowest of those became Al(CH3)Cl* + CH3*, 0.35 eV below the given state, which may be short-lived."]}, "run_times": ["a search for a fragment's layers with the learned potential PET-MAD (114 atoms): 1,811 s on 16 vCPUs (AMD EPYC).", "anneals by molecular dynamics, and relaxations with a learned potential, and not DFT (108 atoms): 63 s on one shared H100.", "relaxations with a learned potential, and not DFT, 2 runs (108 to 118 atoms): 2 to 39 s each on one shared H100.", "rev-vdW-DF2 relaxation of a slab in our DFT code, 9 runs (108 to 118 atoms): 51 to 705 s each on 16 vCPUs (AMD EPYC, Intel Xeon).", "rev-vdW-DF2 single point on a slab in our DFT code, with a search for lower electronic states, 4 runs (108 to 118 atoms): 50 to 267 s each on 16 vCPUs (AMD EPYC, Intel Xeon).", "a search for a fragment's poses with the learned potential PET-MAD (118 atoms): 1,012 s on 16 vCPUs (AMD EPYC).", "r²SCAN+rVV10 single point on a slab in our DFT code, with a search for lower electronic states, 2 runs (108 to 118 atoms): 112 to 474 s each on 16 vCPUs (AMD EPYC, Intel Xeon).", "optB88-vdW single point on a slab in our DFT code, with a search for lower electronic states, 2 runs (108 to 118 atoms): 62 to 67 s each on 16 vCPUs (AMD EPYC, Intel Xeon).", "RPBE single point on a slab in our DFT code, with a search for lower electronic states, 2 runs (108 to 118 atoms): 28 to 34 s each on 16 vCPUs (AMD EPYC).", "rev-vdW-DF2 force constants of an adsorbate by finite differences in our DFT code, 2 runs (118 atoms): 399 to 458 s each on 16 vCPUs (AMD EPYC)."]}